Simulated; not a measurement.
{"formula": "GaSe", "space_group": "P6_3mc", "property": "vacancy", "of": {"defect": "Se vacancy", "site": ["Se", "2a", 0, 0, 0.2137], "charge": 0}, "method": {"name": "r²SCAN+rVV10 supercell, relaxed in a fixed cell", "program": "dft", "known_error": "In 25 pure metals the vacancy's energy was 0.3 eV from the measured one on average and up to 1.1 eV off, and five vacancies other than O's in compounds with a gap were 0.2 to 1.1 eV too low; no alloy or metallic compound was checked, and of magnetic compounds only two oxides, whose O vacancies were 0.3 and 0.9 eV too high."}, "notes": ["It is in a supercell of 112 atoms that repeats every 9.9 Å.", "In the compound the chemical potential of Se is at most its element's, and wherever it is lower, the vacancy costs less by as much.", "Only the neutral defect was calculated, though in a crystal with a gap a charged one may cost less.", "An element's sites are numbered in the order in which the structure lists them.", "The remaining notes are on the crystal's structure and ground state.", "The gap in r²SCAN+rVV10 is typically 20 to 30% too narrow, by our tests."], "structure": {"cell": {"a": 3.755, "c": 32.175}, "sites": [["Ga", "2a", 0, 0, 0], ["Ga", "2a", 0, 0, 0.0756], ["Ga", "2b", "1/3", "2/3", 0.2496], ["Ga", "2b", "1/3", "2/3", 0.3252], ["Se", "2a", 0, 0, 0.2137], ["Se", "2a", 0, 0, 0.3612], ["Se", "2b", "1/3", "2/3", 0.464], ["Se", "2b", "1/3", "2/3", 0.6116]], "relaxed_in": "r²SCAN+rVV10", "starting_structure": "a measured one from the Crystallography Open Database"}, "values": {"formation_energy_with_its_atom_put_in_its_element_eV": 3.14, "the_same_with_no_atom_moved_eV": 3.52, "element_as": "trigonal Se (space group P3_121)", "change_of_net_moment_muB": 0.0}, "ground_state": {"method": "r²SCAN+rVV10", "program": "dft", "energy_above_hull_meV_per_atom": 0, "magnetic_order": "none"}, "notes_on_the_results": {"notes": ["Of the sites that DFT relaxed, the cheapest is Se1.", "Relaxing moves the nearest atoms: 3 Ga by 0.30 Å inwards. The distances that shorten by 0.4 Å or more, to under 3.6 Å, are 3 Ga–Ga from 3.75 to 3.18 Å.", "The crystal's gap in r²SCAN+rVV10 is 1.44 eV, and the vacancy leaves 4.0 empty states in it, about 1.1 eV above the valence band. Its filled levels lie in the valence band or near it, so any electrons that it frees lie that low, which doesn't rule out a deep donor.", "A learned potential (PET-OMat) gave DFT its first guesses, and found no other low minimum by pushing the atoms around this vacancy. From the undistorted crystal, DFT reached the same energy. Also relaxed: Se4, at the same energy (its largest move is Ga's 0.34 Å and its shortest new contact is Ga–Ga at 3.18 Å); Se2, at the same energy (its largest move is Ga's 0.33 Å and its shortest new contact is Ga–Ga at 3.18 Å); Se3, 0.01 eV higher (its largest move is Ga's 0.33 Å and its shortest new contact is Ga–Ga at 3.18 Å)."]}, "run_times": {"this_property": ["Choice of a supercell: 1 s on 16 vCPUs (Intel Xeon).", "The learned potential PET-OMat, relaxations of a supercell with a vacancy (111 atoms, 4 defect positions): 87 s on 16 vCPUs (Intel Xeon).", "r²SCAN+rVV10 relaxation in a fixed cell, 9 runs (4 k-points): from 58 s (111 atoms, 5 steps) to 78 s (111 atoms, 6 steps) on 16 vCPUs (AMD EPYC), summing to 9.8 min.", "r²SCAN+rVV10 single point, 25 runs: from 21 s (16 atoms, 63 k-points) to 98 s (111 atoms, 9 k-points) on 16 vCPUs (AMD EPYC), summing to 28 min.", "r²SCAN+rVV10 single point (16 atoms, 28 k-points): 30 s on 4 vCPUs (AMD EPYC).", "Together these used 11 vCPU-hours.", "Its runs, timed or not, include those on the perfect crystal, but not any shared ones behind its element's energy."]}}